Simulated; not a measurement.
{"series": "abstraction by a radical, as the reaction changes (crystal: 4H-SiC; face: (11-20); cover of the other sites: H; at a surface Si atom)", "what_changes": "the reaction", "about": "These values are gathered from the members' own records, and the series may have further members that aren't given here. A pair of members is compared in the methods that have both. The methods disagree on it if two put it in opposite orders, each by more than any stated margin, and it's otherwise too close to tell if one is within that margin. Signs are counted likewise. A percentage is null where the mean size is within the margin. Agreement between methods doesn't show that they're right.", "quantities": [{"quantity": "the barrier from the lowest earlier minimum on the surface to the saddle, in eV", "methods_and_checks": ["Plane-wave PAW DFT on slabs in the DFT code, with no zero-point terms. A learned potential proposed the structures, r²SCAN+rVV10 converged them, and any other method is a single point on those. This sort of step missed our check against measurements. Against 3 measured activation energies for an H atom to take hydrogen from silicon or diamond, with zero-point terms added and the lowest of our mechanisms for each, r²SCAN+rVV10 was off by 0.15 eV on average (131% of their mean size), and too low in each. Most of that error is diamond's, as silicon has almost no barrier. RPBE has no dispersion term, so can put a state that dispersion binds, as it does a large adsorbed molecule, far too high. The methods' agreement is therefore also counted without it. A value “on a cluster” is a hybrid's on the slab, corrected to the named method on a cluster that is cut from it, and so isn't independent of that hybrid's."], "members": [{"member": "CH₃(g) + H* → CH₄(g)", "r²SCAN+rVV10": 0.2, "CCSD(T) on a cluster": 0.37, "HSE06-D3(BJ)": 0.18, "rev-vdW-DF2": 0.09, "RPBE": 0.18, "ωB97M-V": 0.35}, {"member": "Cl(g) + H* → HCl(g)", "note": "Other bonds changed too, so its value isn't this step's."}, {"member": "H(g) + H* → H₂(g)", "note": "A path with no barrier was found."}, {"member": "NH₂(g) + H* → NH₃(g)", "note": "A path with no barrier was found."}, {"member": "SiH₃(g) + H* → SiH₄(g)", "note": "Its own record lists a doubt.", "r²SCAN+rVV10": 0.19, "CCSD(T) on a cluster": 0.4, "HSE06-D3(BJ)": 0.2, "rev-vdW-DF2": 0.11, "RPBE": 0.14, "ωB97M-V": 0.34}], "agreement": {"margin": 0.03, "all methods but CCSD(T) on a cluster and RPBE": {"on_each_member's_sign": {"agree": 2, "disagree": 0}, "on_each_pair's_order": {"agree": 0, "disagree": 0, "too_close_to_tell": 1}}, "all methods": {"on_each_member's_sign": {"agree": 2, "disagree": 0}, "on_each_pair's_order": {"agree": 0, "disagree": 0, "too_close_to_tell": 1}}, "HSE06-D3(BJ) against r²SCAN+rVV10": {"on_each_member's_sign": {"agree": 2, "disagree": 0}, "on_each_pair's_order": {"agree": 0, "disagree": 0, "too_close_to_tell": 1}, "mean_difference": -0.005, "mean_absolute_difference_as_percent_of_the_mean_size": 7.7, "mean_absolute_difference_in_changes_between_members_as_percent_of_their_mean_size": null}, "rev-vdW-DF2 against r²SCAN+rVV10": {"on_each_member's_sign": {"agree": 2, "disagree": 0}, "on_each_pair's_order": {"agree": 0, "disagree": 0, "too_close_to_tell": 1}, "mean_difference": -0.095, "mean_absolute_difference_as_percent_of_the_mean_size": 48.7, "mean_absolute_difference_in_changes_between_members_as_percent_of_their_mean_size": null}, "ωB97M-V against r²SCAN+rVV10": {"on_each_member's_sign": {"agree": 2, "disagree": 0}, "on_each_pair's_order": {"agree": 0, "disagree": 0, "too_close_to_tell": 1}, "mean_difference": 0.15, "mean_absolute_difference_as_percent_of_the_mean_size": 76.9, "mean_absolute_difference_in_changes_between_members_as_percent_of_their_mean_size": null}, "CCSD(T) on a cluster against r²SCAN+rVV10": {"on_each_member's_sign": {"agree": 2, "disagree": 0}, "on_each_pair's_order": {"agree": 0, "disagree": 0, "too_close_to_tell": 1}, "mean_difference": 0.19, "mean_absolute_difference_as_percent_of_the_mean_size": 97.4, "mean_absolute_difference_in_changes_between_members_as_percent_of_their_mean_size": null}, "RPBE against r²SCAN+rVV10": {"on_each_member's_sign": {"agree": 2, "disagree": 0}, "on_each_pair's_order": {"agree": 0, "disagree": 0, "too_close_to_tell": 1}, "mean_difference": -0.035, "mean_absolute_difference_as_percent_of_the_mean_size": 17.9, "mean_absolute_difference_in_changes_between_members_as_percent_of_their_mean_size": null}}}, {"quantity": "the largest rise on the whole way from the reactants to the products, any desorption included, in eV", "methods_and_checks": ["Plane-wave PAW DFT on slabs in the DFT code, with no zero-point terms. A learned potential proposed the structures, r²SCAN+rVV10 converged them, and any other method is a single point on those. This sort of step missed our check against measurements. Against 3 measured activation energies for an H atom to take hydrogen from silicon or diamond, with zero-point terms added and the lowest of our mechanisms for each, r²SCAN+rVV10 was off by 0.15 eV on average (131% of their mean size), and too low in each. Most of that error is diamond's, as silicon has almost no barrier. RPBE has no dispersion term, so can put a state that dispersion binds, as it does a large adsorbed molecule, far too high. The methods' agreement is therefore also counted without it. A value “on a cluster” is a hybrid's on the slab, corrected to the named method on a cluster that is cut from it, and so isn't independent of that hybrid's."], "members": [{"member": "CH₃(g) + H* → CH₄(g)", "r²SCAN+rVV10": 0.2, "CCSD(T) on a cluster": 0.37, "HSE06-D3(BJ)": 0.18, "rev-vdW-DF2": 0.14, "RPBE": 0.23, "ωB97M-V": 0.35}, {"member": "Cl(g) + H* → HCl(g)", "note": "Other bonds changed too, so its value isn't this step's."}, {"member": "H(g) + H* → H₂(g)", "note": "No saddle was found.", "r²SCAN+rVV10": 0.05, "CCSD(T) on a cluster": 0.08, "HSE06-D3(BJ)": 0.08, "rev-vdW-DF2": 0.07, "RPBE": 0.0, "ωB97M-V": 0.07}, {"member": "NH₂(g) + H* → NH₃(g)", "note": "No saddle was found.", "r²SCAN+rVV10": 0.21, "CCSD(T) on a cluster": 0.22, "HSE06-D3(BJ)": 0.23, "rev-vdW-DF2": 0.21, "RPBE": 0.0, "ωB97M-V": 0.22}, {"member": "SiH₃(g) + H* → SiH₄(g)", "note": "Its own record lists a doubt.", "r²SCAN+rVV10": 0.19, "CCSD(T) on a cluster": 0.4, "HSE06-D3(BJ)": 0.26, "rev-vdW-DF2": 0.18, "RPBE": 0.21, "ωB97M-V": 0.34}], "agreement": {"margin": 0.03, "all methods but CCSD(T) on a cluster and RPBE": {"on_each_member's_sign": {"agree": 4, "disagree": 0}, "on_each_pair's_order": {"agree": 3, "disagree": 1, "too_close_to_tell": 2}}, "all methods": {"on_each_member's_sign": {"agree": 2, "disagree": 0, "too_close_to_tell": 2}, "on_each_pair's_order": {"agree": 2, "disagree": 1, "too_close_to_tell": 3}}, "HSE06-D3(BJ) against r²SCAN+rVV10": {"on_each_member's_sign": {"agree": 4, "disagree": 0}, "on_each_pair's_order": {"agree": 3, "disagree": 0, "too_close_to_tell": 3}, "mean_difference": 0.025, "mean_absolute_difference_as_percent_of_the_mean_size": 21.5, "mean_absolute_difference_in_changes_between_members_as_percent_of_their_mean_size": 57.1}, "rev-vdW-DF2 against r²SCAN+rVV10": {"on_each_member's_sign": {"agree": 4, "disagree": 0}, "on_each_pair's_order": {"agree": 3, "disagree": 0, "too_close_to_tell": 3}, "mean_difference": -0.0125, "mean_absolute_difference_as_percent_of_the_mean_size": 13.8, "mean_absolute_difference_in_changes_between_members_as_percent_of_their_mean_size": 51.0}, "ωB97M-V against r²SCAN+rVV10": {"on_each_member's_sign": {"agree": 4, "disagree": 0}, "on_each_pair's_order": {"agree": 3, "disagree": 0, "too_close_to_tell": 3}, "mean_difference": 0.0825, "mean_absolute_difference_as_percent_of_the_mean_size": 50.8, "mean_absolute_difference_in_changes_between_members_as_percent_of_their_mean_size": 112.2}, "CCSD(T) on a cluster against r²SCAN+rVV10": {"on_each_member's_sign": {"agree": 4, "disagree": 0}, "on_each_pair's_order": {"agree": 3, "disagree": 0, "too_close_to_tell": 3}, "mean_difference": 0.105, "mean_absolute_difference_as_percent_of_the_mean_size": 64.6, "mean_absolute_difference_in_changes_between_members_as_percent_of_their_mean_size": 151.0}, "RPBE against r²SCAN+rVV10": {"on_each_member's_sign": {"agree": 2, "disagree": 0, "too_close_to_tell": 2}, "on_each_pair's_order": {"agree": 2, "disagree": 0, "too_close_to_tell": 4}, "mean_difference": -0.0525, "mean_absolute_difference_as_percent_of_the_mean_size": 47.7, "mean_absolute_difference_in_changes_between_members_as_percent_of_their_mean_size": 161.2}}}, {"quantity": "the saddle's energy from the gas, in eV", "methods_and_checks": ["Plane-wave PAW DFT on slabs in the DFT code, with no zero-point terms. A learned potential proposed the structures, r²SCAN+rVV10 converged them, and any other method is a single point on those. This sort of step missed our check against measurements. Against 3 measured activation energies for an H atom to take hydrogen from silicon or diamond, with zero-point terms added and the lowest of our mechanisms for each, r²SCAN+rVV10 was off by 0.15 eV on average (131% of their mean size), and too low in each. Most of that error is diamond's, as silicon has almost no barrier. RPBE has no dispersion term, so can put a state that dispersion binds, as it does a large adsorbed molecule, far too high. The methods' agreement is therefore also counted without it. A value “on a cluster” is a hybrid's on the slab, corrected to the named method on a cluster that is cut from it, and so isn't independent of that hybrid's."], "members": [{"member": "CH₃(g) + H* → CH₄(g)", "r²SCAN+rVV10": 0.07, "CCSD(T) on a cluster": 0.21, "HSE06-D3(BJ)": 0.01, "rev-vdW-DF2": -0.06, "RPBE": 0.23, "ωB97M-V": 0.19}, {"member": "Cl(g) + H* → HCl(g)", "note": "Its own record lists a doubt.", "r²SCAN+rVV10": -0.58, "HSE06-D3(BJ)": -0.43, "rev-vdW-DF2": -0.66, "RPBE": -0.22, "ωB97M-V on a cluster": -0.16}, {"member": "H(g) + H* → H₂(g)", "note": "A path with no barrier was found."}, {"member": "NH₂(g) + H* → NH₃(g)", "note": "A path with no barrier was found."}, {"member": "SiH₃(g) + H* → SiH₄(g)", "note": "Its own record lists a doubt.", "r²SCAN+rVV10": -0.01, "CCSD(T) on a cluster": 0.21, "HSE06-D3(BJ)": -0.1, "rev-vdW-DF2": -0.1, "RPBE": 0.21, "ωB97M-V": 0.14}], "agreement": {"margin": 0.03, "all methods but CCSD(T) on a cluster and RPBE and ωB97M-V on a cluster": {"on_each_member's_sign": {"agree": 1, "disagree": 2}, "on_each_pair's_order": {"agree": 3, "disagree": 0}}, "all methods": {"on_each_member's_sign": {"agree": 1, "disagree": 2}, "on_each_pair's_order": {"agree": 2, "disagree": 0, "too_close_to_tell": 1}}, "HSE06-D3(BJ) against r²SCAN+rVV10": {"on_each_member's_sign": {"agree": 1, "disagree": 0, "too_close_to_tell": 2}, "on_each_pair's_order": {"agree": 3, "disagree": 0}, "mean_difference": 0.0, "mean_absolute_difference_as_percent_of_the_mean_size": 45.5, "mean_absolute_difference_in_changes_between_members_as_percent_of_their_mean_size": 36.9}, "rev-vdW-DF2 against r²SCAN+rVV10": {"on_each_member's_sign": {"agree": 1, "disagree": 1, "too_close_to_tell": 1}, "on_each_pair's_order": {"agree": 3, "disagree": 0}, "mean_difference": -0.1, "mean_absolute_difference_as_percent_of_the_mean_size": 45.5, "mean_absolute_difference_in_changes_between_members_as_percent_of_their_mean_size": 7.7}, "ωB97M-V against r²SCAN+rVV10": {"on_each_member's_sign": {"agree": 1, "disagree": 0, "too_close_to_tell": 1}, "on_each_pair's_order": {"agree": 1, "disagree": 0}, "mean_difference": 0.135, "mean_absolute_difference_as_percent_of_the_mean_size": 337.5, "mean_absolute_difference_in_changes_between_members_as_percent_of_their_mean_size": 37.5}, "RPBE against r²SCAN+rVV10": {"on_each_member's_sign": {"agree": 2, "disagree": 0, "too_close_to_tell": 1}, "on_each_pair's_order": {"agree": 2, "disagree": 0, "too_close_to_tell": 1}, "mean_difference": 0.247, "mean_absolute_difference_as_percent_of_the_mean_size": 112.1, "mean_absolute_difference_in_changes_between_members_as_percent_of_their_mean_size": 30.8}, "CCSD(T) on a cluster against r²SCAN+rVV10": {"on_each_member's_sign": {"agree": 1, "disagree": 0, "too_close_to_tell": 1}, "on_each_pair's_order": {"agree": 0, "disagree": 0, "too_close_to_tell": 1}, "mean_difference": 0.18, "mean_absolute_difference_as_percent_of_the_mean_size": 450.0, "mean_absolute_difference_in_changes_between_members_as_percent_of_their_mean_size": 100.0}}}, {"quantity": "the adsorption energy, in eV", "methods_and_checks": ["Plane-wave PAW DFT on slabs in the DFT code, with no zero-point terms. A learned potential proposed the structures, r²SCAN+rVV10 converged them, and any other method is a single point on those. This sort of step missed our check against measurements. Against 3 measured activation energies for an H atom to take hydrogen from silicon or diamond, with zero-point terms added and the lowest of our mechanisms for each, r²SCAN+rVV10 was off by 0.15 eV on average (131% of their mean size), and too low in each. Most of that error is diamond's, as silicon has almost no barrier. RPBE has no dispersion term, so can put a state that dispersion binds, as it does a large adsorbed molecule, far too high. The methods' agreement is therefore also counted without it. A value “on a cluster” is a hybrid's on the slab, corrected to the named method on a cluster that is cut from it, and so isn't independent of that hybrid's."], "members": [{"member": "CH₃(g) + H* → CH₄(g)", "r²SCAN+rVV10": -0.14, "CCSD(T) on a cluster": -0.16, "HSE06-D3(BJ)": -0.17, "rev-vdW-DF2": -0.15, "RPBE": 0.05, "ωB97M-V": -0.16}, {"member": "NH₂(g) + H* → NH₃(g)", "r²SCAN+rVV10": -0.21, "CCSD(T) on a cluster": -0.15, "HSE06-D3(BJ)": -0.2, "rev-vdW-DF2": -0.26, "RPBE": 0.0, "ωB97M-V": -0.17}, {"member": "SiH₃(g) + H* → SiH₄(g)", "note": "Its own record lists a doubt.", "r²SCAN+rVV10": -0.19, "CCSD(T) on a cluster": -0.2, "HSE06-D3(BJ)": -0.3, "rev-vdW-DF2": -0.21, "RPBE": 0.07, "ωB97M-V": -0.2}], "agreement": {"margin": 0.03, "all methods but CCSD(T) on a cluster and RPBE": {"on_each_member's_sign": {"agree": 3, "disagree": 0}, "on_each_pair's_order": {"agree": 1, "disagree": 1, "too_close_to_tell": 1}}, "all methods": {"on_each_member's_sign": {"agree": 0, "disagree": 2, "too_close_to_tell": 1}, "on_each_pair's_order": {"agree": 0, "disagree": 1, "too_close_to_tell": 2}}, "HSE06-D3(BJ) against r²SCAN+rVV10": {"on_each_member's_sign": {"agree": 3, "disagree": 0}, "on_each_pair's_order": {"agree": 1, "disagree": 0, "too_close_to_tell": 2}, "mean_difference": -0.0433, "mean_absolute_difference_as_percent_of_the_mean_size": 27.8, "mean_absolute_difference_in_changes_between_members_as_percent_of_their_mean_size": 171.4}, "rev-vdW-DF2 against r²SCAN+rVV10": {"on_each_member's_sign": {"agree": 3, "disagree": 0}, "on_each_pair's_order": {"agree": 2, "disagree": 0, "too_close_to_tell": 1}, "mean_difference": -0.0267, "mean_absolute_difference_as_percent_of_the_mean_size": 14.8, "mean_absolute_difference_in_changes_between_members_as_percent_of_their_mean_size": 57.1}, "ωB97M-V against r²SCAN+rVV10": {"on_each_member's_sign": {"agree": 3, "disagree": 0}, "on_each_pair's_order": {"agree": 1, "disagree": 0, "too_close_to_tell": 2}, "mean_difference": 0.00333, "mean_absolute_difference_as_percent_of_the_mean_size": 13.0, "mean_absolute_difference_in_changes_between_members_as_percent_of_their_mean_size": 85.7}, "CCSD(T) on a cluster against r²SCAN+rVV10": {"on_each_member's_sign": {"agree": 3, "disagree": 0}, "on_each_pair's_order": {"agree": 1, "disagree": 0, "too_close_to_tell": 2}, "mean_difference": 0.01, "mean_absolute_difference_as_percent_of_the_mean_size": 16.7, "mean_absolute_difference_in_changes_between_members_as_percent_of_their_mean_size": 114.3}, "RPBE against r²SCAN+rVV10": {"on_each_member's_sign": {"agree": 0, "disagree": 2, "too_close_to_tell": 1}, "on_each_pair's_order": {"agree": 1, "disagree": 0, "too_close_to_tell": 2}, "mean_difference": 0.22, "mean_absolute_difference_as_percent_of_the_mean_size": 122.2, "mean_absolute_difference_in_changes_between_members_as_percent_of_their_mean_size": 100.0}}}, {"quantity": "the reaction energy, in eV", "methods_and_checks": ["Plane-wave PAW DFT on slabs in the DFT code, with no zero-point terms. A learned potential proposed the structures, r²SCAN+rVV10 converged them, and any other method is a single point on those. This sort of step missed our check against measurements. Against 3 measured activation energies for an H atom to take hydrogen from silicon or diamond, with zero-point terms added and the lowest of our mechanisms for each, r²SCAN+rVV10 was off by 0.15 eV on average (131% of their mean size), and too low in each. Most of that error is diamond's, as silicon has almost no barrier. RPBE has no dispersion term, so can put a state that dispersion binds, as it does a large adsorbed molecule, far too high. The methods' agreement is therefore also counted without it. A value “on a cluster” is a hybrid's on the slab, corrected to the named method on a cluster that is cut from it, and so isn't independent of that hybrid's."], "members": [{"member": "CH₃(g) + H* → CH₄(g)", "r²SCAN+rVV10": -0.77, "CCSD(T) on a cluster": -0.72, "HSE06-D3(BJ)": -0.81, "rev-vdW-DF2": -0.91, "RPBE": -0.96, "ωB97M-V": -0.71}, {"member": "Cl(g) + H* → HCl(g)", "note": "Its own record lists a doubt.", "r²SCAN+rVV10": -0.7, "HSE06-D3(BJ)": -0.61, "rev-vdW-DF2": -0.73, "RPBE": -0.79, "ωB97M-V on a cluster": -0.45}, {"member": "H(g) + H* → H₂(g)", "r²SCAN+rVV10": -0.76, "CCSD(T) on a cluster": -0.62, "HSE06-D3(BJ)": -0.59, "rev-vdW-DF2": -0.88, "RPBE": -0.88, "ωB97M-V": -0.53}, {"member": "NH₂(g) + H* → NH₃(g)", "r²SCAN+rVV10": -0.91, "CCSD(T) on a cluster": -0.84, "HSE06-D3(BJ)": -0.92, "rev-vdW-DF2": -1.05, "RPBE": -1.06, "ωB97M-V": -0.82}, {"member": "SiH₃(g) + H* → SiH₄(g)", "note": "Its own record lists a doubt.", "r²SCAN+rVV10": -0.09, "CCSD(T) on a cluster": -0.04, "HSE06-D3(BJ)": -0.05, "rev-vdW-DF2": -0.13, "RPBE": -0.19, "ωB97M-V": -0.02}], "agreement": {"margin": 0.03, "all methods but CCSD(T) on a cluster and RPBE and ωB97M-V on a cluster": {"on_each_member's_sign": {"agree": 4, "disagree": 0, "too_close_to_tell": 1}, "on_each_pair's_order": {"agree": 8, "disagree": 0, "too_close_to_tell": 2}}, "all methods": {"on_each_member's_sign": {"agree": 4, "disagree": 0, "too_close_to_tell": 1}, "on_each_pair's_order": {"agree": 8, "disagree": 0, "too_close_to_tell": 2}}, "HSE06-D3(BJ) against r²SCAN+rVV10": {"on_each_member's_sign": {"agree": 5, "disagree": 0}, "on_each_pair's_order": {"agree": 8, "disagree": 0, "too_close_to_tell": 2}, "mean_difference": 0.05, "mean_absolute_difference_as_percent_of_the_mean_size": 10.8, "mean_absolute_difference_in_changes_between_members_as_percent_of_their_mean_size": 30.4}, "rev-vdW-DF2 against r²SCAN+rVV10": {"on_each_member's_sign": {"agree": 5, "disagree": 0}, "on_each_pair's_order": {"agree": 9, "disagree": 0, "too_close_to_tell": 1}, "mean_difference": -0.094, "mean_absolute_difference_as_percent_of_the_mean_size": 14.6, "mean_absolute_difference_in_changes_between_members_as_percent_of_their_mean_size": 18.7}, "ωB97M-V against r²SCAN+rVV10": {"on_each_member's_sign": {"agree": 3, "disagree": 0, "too_close_to_tell": 1}, "on_each_pair's_order": {"agree": 5, "disagree": 0, "too_close_to_tell": 1}, "mean_difference": 0.113, "mean_absolute_difference_as_percent_of_the_mean_size": 17.8, "mean_absolute_difference_in_changes_between_members_as_percent_of_their_mean_size": 21.5}, "RPBE against r²SCAN+rVV10": {"on_each_member's_sign": {"agree": 5, "disagree": 0}, "on_each_pair's_order": {"agree": 9, "disagree": 0, "too_close_to_tell": 1}, "mean_difference": -0.13, "mean_absolute_difference_as_percent_of_the_mean_size": 20.1, "mean_absolute_difference_in_changes_between_members_as_percent_of_their_mean_size": 14.6}, "CCSD(T) on a cluster against r²SCAN+rVV10": {"on_each_member's_sign": {"agree": 4, "disagree": 0}, "on_each_pair's_order": {"agree": 5, "disagree": 0, "too_close_to_tell": 1}, "mean_difference": 0.0775, "mean_absolute_difference_as_percent_of_the_mean_size": 12.3, "mean_absolute_difference_in_changes_between_members_as_percent_of_their_mean_size": 11.7}}}]}